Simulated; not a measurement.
{"material": "amorphous Zn₈₀Al₁₁In₉ oxide", "family": "amorphous oxide semiconductors", "design": {"base": "Zn", "second": "In", "second_percent": 9, "third": "Al", "third_percent": 11, "fourth": null, "fourth_percent": 0}, "nominal_atomic_percent": {"Al": 5.24, "In": 4.29, "O": 52.38, "Zn": 38.1}, "method": "One cell of this glass, which learned potentials quenched from the melt and DFT then relaxed. One cell's values scatter about the glass's. Springs kept the hot anions from pairing. So fast a quench leaves more disorder than a real glass has, and the composition may really crystallise or unmix. VASP then calculated the cells in r²SCAN+rVV10 at one k-point, without spin. A cell counts as relaxed if no force is over 0.15 eV/Å. A learned potential proposes how the ions follow a strain or a field, and directions in which it slides are pinned. That can leave one cell's modulus a fifth too high. The moduli are Voigt's averages, an upper bound. Neighbours are counted within 1.32 times the cation's usual distance to its three nearest anions, and their means are over the cations. The mean bond length averages each kind of bond's median. The formation energy is from the elements' crystals and molecules, whose runs had their own cutoff and k-meshes, with no correction. The electrons' responses are plain r²SCAN's. ε∞ is from our DFT code, by perturbation theory on a 3×3×3 mesh, with the cells as VASP had relaxed them. The ions' part of κ is VASP's, with Born charges from a finite field at one k-point. The spectrum is VASP's, of independent electrons on a 3×3×3 mesh, with the empty bands raised by HSE06's shift. Tauc's line is fitted where α is 30,000 to 200,000 per cm, and no gap is given where it ends well below the cells' lowest transitions. The index is at 633 nm, from our DFT code's ε∞, with that spectrum's dispersion.", "check_against_measurements": {"summary": "Against measurements on dense films and bulk glasses of oxides and oxynitrides, this method's mean error, and its root-mean-square error in a change, were: density 1% low and 5% (45 cases); Young's modulus 18% low and 21% (29 cases); index 1% high and 3% (34 cases); dielectric constant κ 3% low and 37% (76 cases); Tauc gap 13% low and 23% (31 cases, and 1 with no value). Over amorphous materials of all sorts, they were 1% high and 2% for 50 bond lengths, and 1% high and 13% for 53 coordination numbers. No formation energy or thermal conductivity was compared. Those cases had ε∞ from VASP's finite field at one k-point, so the index and κ with our DFT code's ε∞ haven't been compared with measurements.", "properties": {"density": {"bar": "met", "least_change_taken_as_resolved": "12%"}, "Young's modulus": {"bar": "missed, with an error in a change of 21% (23% among films), against a bar of 11% and 64% for predicting no change", "least_change_taken_as_resolved": "26%"}, "refractive index": {"bar": "missed, with an error in a change of 4.1% among films, against a bar of 3.5% and 19% for predicting no change", "least_change_taken_as_resolved": "7%"}, "dielectric constant κ": {"bar": "missed, with an error in a change of 37% (45% among films), against a bar of 15% and 90% for predicting no change", "least_change_taken_as_resolved": "57%"}, "mean bond length": {"bar": "missed, with an error in a change of 2.7% among films, against a bar of 2% and 22% for predicting no change", "least_change_taken_as_resolved": "4%"}, "mean coordination number": {"bar": "missed, with an error in a change of 13% (15% among films), against a bar of 10% and 69% for predicting no change", "least_change_taken_as_resolved": "17%"}}}, "atoms_in_the_cell": {"Al": 5, "In": 5, "O": 53, "Zn": 38}, "density_g_per_cm3": 5.567, "youngs_modulus_gpa": 108.377, "mean_coordination": 4.375, "mean_bond_length_angstrom": 1.985, "formation_energy_ev_per_atom": -1.777, "static_dielectric_constant": 11.648, "refractive_index": 2.085, "bulk_modulus_gpa": 116.157, "shear_modulus_gpa": 40.304, "electronic_dielectric_constant": 4.113, "hse06_gap_between_levels_at_gamma_ev": 2.348, "failures": [], "structure_from_the_learned_potential": {"cubic_cell_side_angstrom": 10.671, "positions_angstrom": {"Al": [[4.574, 2.459, 5.419], [9.2, 7.354, 1.132], [6.513, 7.465, 7.196], [5.898, 5.421, 4.638], [5.62, 0.281, 10.493]], "In": [[9.262, 9.52, 3.809], [10.152, 4.221, 0.879], [1.364, 8.844, 9.125], [2.594, 3.487, 0.182], [4.357, 6.207, 9.189]], "O": [[3.945, 1.765, 3.943], [10.135, 5.992, 5.522], [0.635, 5.341, 2.268], [1.024, 3.253, 4.452], [9.121, 5.285, 8.298], [5.666, 9.006, 7.151], [2.664, 9.976, 2.059], [2.77, 7.308, 9.913], [9.959, 10.364, 1.76], [5.191, 0.842, 8.846], [3.229, 9.115, 4.892], [8.695, 3.569, 5.587], [8.456, 7.8, 2.636], [10.298, 10.301, 9.224], [8.991, 0.976, 4.294], [10.069, 9.594, 6.045], [6.86, 3.616, 0.233], [2.355, 5.95, 4.412], [3.991, 4.138, 9.343], [2.289, 9.721, 7.371], [0.425, 8.408, 3.835], [7.194, 9.505, 4.32], [8.707, 5.709, 0.636], [6.812, 6.248, 5.917], [5.385, 9.303, 0.293], [6.645, 2.072, 2.919], [1.074, 4.862, 10.282], [9.346, 2.791, 2.21], [1.488, 2.186, 1.444], [6.05, 1.535, 5.801], [6.989, 4.838, 3.378], [8.227, 8.056, 7.386], [2.17, 2.037, 9.282], [4.782, 4.221, 5.311], [6.933, 3.228, 8.352], [2.708, 10.109, 10.06], [3.62, 4.105, 1.976], [1.226, 0.515, 4.406], [2.989, 7.277, 1.911], [8.338, 8.227, 10.468], [5.57, 6.243, 0.568], [3.405, 2.037, 6.683], [0.181, 7.864, 0.736], [0.185, 7.41, 8.233], [0.219, 2.088, 6.975], [5.179, 6.768, 3.689], [9.792, 2.425, 10.161], [8.106, 0.79, 7.53], [4.198, 6.745, 7.137], [7.402, 0.647, 10.639], [6.445, 6.591, 8.798], [4.611, 1.539, 0.652], [1.663, 4.699, 7.149]], "Zn": [[8.47, 5.368, 6.391], [0.339, 1.516, 8.825], [0.942, 9.134, 2.066], [7.523, 4.822, 9.353], [4.353, 5.921, 1.998], [3.237, 7.589, 3.805], [0.509, 5.481, 8.497], [3.086, 0.073, 3.756], [3.824, 8.658, 6.704], [6.446, 7.81, 10.499], [7.63, 2.132, 1.268], [2.692, 0.758, 0.793], [3.136, 5.539, 6.088], [1.33, 9.537, 5.5], [0.108, 4.059, 5.963], [4.805, 2.506, 2.377], [9.616, 1.0, 6.088], [1.758, 1.842, 5.696], [6.7, 7.907, 3.466], [10.474, 1.368, 1.014], [8.159, 1.912, 9.202], [5.447, 2.844, 9.613], [8.992, 10.044, 0.065], [7.414, 2.645, 6.625], [0.433, 6.443, 3.883], [6.184, 0.144, 7.262], [8.988, 7.142, 8.961], [1.581, 6.485, 0.781], [9.044, 9.761, 7.795], [8.103, 3.286, 3.749], [6.94, 5.12, 1.487], [0.004, 1.848, 3.554], [3.245, 0.5, 8.409], [2.738, 3.352, 7.945], [6.878, 0.665, 4.182], [10.059, 7.667, 6.398], [2.097, 4.312, 3.266], [3.558, 8.711, 0.658]]}}, "structure_relaxed_by_dft": {"cubic_cell_side_angstrom": 10.643, "positions_angstrom": {"Al": [[4.555, 2.448, 5.412], [9.195, 7.322, 1.118], [6.48, 7.454, 7.172], [5.876, 5.409, 4.626], [5.589, 0.292, 10.473]], "In": [[9.251, 9.505, 3.805], [10.139, 4.194, 0.864], [1.336, 8.814, 9.13], [2.612, 3.457, 0.186], [4.356, 6.184, 9.16]], "O": [[3.906, 1.795, 3.932], [10.1, 5.981, 5.507], [0.627, 5.324, 2.253], [1.022, 3.253, 4.448], [9.114, 5.25, 8.278], [5.637, 8.996, 7.177], [2.675, 9.944, 2.075], [2.761, 7.279, 9.866], [9.925, 10.319, 1.758], [5.176, 0.856, 8.828], [3.237, 9.107, 4.895], [8.68, 3.558, 5.571], [8.476, 7.757, 2.637], [10.265, 10.283, 9.217], [8.963, 0.98, 4.271], [10.026, 9.579, 6.018], [6.843, 3.59, 0.227], [2.354, 5.937, 4.391], [3.982, 4.127, 9.314], [2.247, 9.693, 7.364], [0.439, 8.385, 3.83], [7.184, 9.45, 4.307], [8.693, 5.683, 0.612], [6.798, 6.252, 5.881], [5.374, 9.287, 0.315], [6.624, 2.052, 2.911], [1.091, 4.825, 10.249], [9.322, 2.784, 2.198], [1.454, 2.19, 1.449], [6.023, 1.519, 5.773], [6.964, 4.819, 3.368], [8.195, 8.042, 7.366], [2.165, 2.031, 9.265], [4.774, 4.206, 5.313], [6.911, 3.253, 8.303], [2.683, 10.081, 10.044], [3.614, 4.094, 1.965], [1.21, 0.511, 4.391], [2.97, 7.269, 1.903], [8.314, 8.19, 10.446], [5.548, 6.211, 0.558], [3.4, 2.009, 6.68], [0.198, 7.844, 0.695], [0.175, 7.393, 8.212], [0.221, 2.115, 6.962], [5.158, 6.752, 3.678], [9.76, 2.429, 10.127], [8.092, 0.804, 7.503], [4.224, 6.728, 7.111], [7.372, 0.649, 10.599], [6.44, 6.57, 8.769], [4.57, 1.548, 0.648], [1.673, 4.703, 7.124]], "Zn": [[8.436, 5.349, 6.38], [0.338, 1.521, 8.799], [0.959, 9.093, 2.059], [7.509, 4.821, 9.348], [4.335, 5.913, 2.003], [3.216, 7.591, 3.795], [0.519, 5.468, 8.479], [3.089, 0.085, 3.765], [3.795, 8.638, 6.715], [6.421, 7.79, 10.475], [7.622, 2.111, 1.273], [2.661, 0.748, 0.81], [3.142, 5.529, 6.064], [1.321, 9.51, 5.495], [0.108, 4.065, 5.957], [4.807, 2.512, 2.371], [9.595, 1.023, 6.062], [1.752, 1.838, 5.683], [6.721, 7.836, 3.463], [10.429, 1.336, 0.988], [8.133, 1.935, 9.161], [5.437, 2.838, 9.557], [8.931, 10.011, 0.069], [7.374, 2.646, 6.586], [0.427, 6.418, 3.869], [6.174, 0.152, 7.246], [8.956, 7.113, 8.932], [1.595, 6.447, 0.769], [9.024, 9.742, 7.775], [8.087, 3.262, 3.741], [6.923, 5.096, 1.478], [0.018, 1.854, 3.521], [3.234, 0.499, 8.385], [2.729, 3.346, 7.922], [6.86, 0.636, 4.164], [10.016, 7.653, 6.385], [2.103, 4.292, 3.26], [3.551, 8.689, 0.655]]}}, "run_times": ["r²SCAN response to a field in our DFT code, 4 runs (96 to 103 atoms): 24 to 32 s each on one H100."]}